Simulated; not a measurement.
{"formula": "YScGa4", "space_group": "F-43m", "property": "orbital make-up of the electronic states", "method": {"name": "r²SCAN, with Löwdin's projections of the states", "program": "our DFT code", "known_error": "In our tests on 61 crystals, our DFT code and VASP agreed within 0.05 eV on a centre and 1 point on a share nine times in ten, but another choice of orbitals often changes a share by 10 to 60% of itself, and typically moves a centre by 0.1 eV, or by 0.3 for an early metal's d and 0.7 for a metal's p."}, "notes": ["Our DFT code projects the states on free atoms' orbitals, made orthogonal by Löwdin's method, and our own script averages over energy, so counts and shares are approximate.", "A shell's centre is the mean energy of the middle 80% of its filled states, over all its element's atoms, and its marks are the means around their 10% and 90% points. Its count includes its share of the bonds, so a formally empty shell has one too.", "Energies are from the Fermi level, and states are counted down to −17 eV. A shell may have gaps between its marks, so its centre is a mean and needn't be a level. Weight in a distant band can pull a mark far out, and the centre too.", "Densities of states are of both spins, and are converged to about 5%, except beside narrow peaks and in dips. Those at the Fermi level are averaged over about 0.1 eV, so beside a steep edge they take in its tail.", "The rest of the states lies in shells that aren't named, such as most elements' outer s, or in no orbital, as between the atoms. Most metals' empty p shells aren't projected on, so their neighbours' counts and shares take in part of that weight.", "The d shells of Y and Sc are wide enough to take in part of the neighbours' states, so their weight in the filled states and at the Fermi level can be too high."], "values": {"filled_shells": {"Y 4d": {"electrons_per_atom": 2.2, "centre_eV": -2.22, "lower_mark_eV": -6.7, "upper_mark_eV": -0.3}, "Sc 3d": {"electrons_per_atom": 1.8, "centre_eV": -1.5, "lower_mark_eV": -5.1, "upper_mark_eV": -0.2}, "Ga 4s": {"electrons_per_atom": 1.0, "centre_eV": -6.69, "lower_mark_eV": -10.3, "upper_mark_eV": -2.2}, "Ga 4p": {"electrons_per_atom": 2.2, "centre_eV": -3.64, "lower_mark_eV": -8.7, "upper_mark_eV": -0.8}}, "states_at_the_fermi_level_per_eV_per_atom": 0.35, "mean_states_per_eV_per_atom_in_ranges_from_the_fermi_level": {"−1.5 to 0 eV": 0.47, "−0.3 to 0 eV": 0.54, "0 to 0.3 eV": 0.32, "0 to 1.5 eV": 0.41}, "shares_at_the_fermi_level_percent": {"Sc 3d": 33, "Ga 4p": 30, "Y 4d": 28, "Ga 4s": 4, "the rest": 5}, "states_at_the_fermi_level_per_eV_per_atom_of_its_element": {"Y 4d": 0.58, "Sc 3d": 0.69, "Ga 4s": 0.021, "Ga 4p": 0.16}}, "structure": {"cell": {"a": 7.607}, "sites": [["Y", "4a", 0, 0, 0], ["Sc", "4c", 0.25, 0.25, 0.25], ["Ga", "16e", 0.6247, 0.6247, 0.6247]], "relaxed_in": "r²SCAN", "starting_structure": "a calculated one from the Alexandria database"}, "ground_state": {"method": "r²SCAN", "program": "our DFT code", "energy_above_hull_meV_per_atom": 118, "magnetic_order": "none"}, "notes_on_the_results": {"notes": ["Within 1.5 eV of the Fermi level the density of states, per eV and atom and averaged over about 0.1 eV, is highest (0.64) at the upper end of that range. Within 1.5 eV of the Fermi level it is lowest (0.29) at +0.45 eV."]}, "run_times": {"this_property": ["Our DFT code, r²SCAN single point with density of states (6 atoms, 8×8×8 k-mesh, 15×15×15 k-mesh for the density of states): 58 s on 4 vCPUs (Intel Xeon)."]}}